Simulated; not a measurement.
{"formula": "SrPdAsO6", "space_group": "P312", "property": "relaxed structure and formation energy", "method": {"name": "r²SCAN", "program": "dft", "known_error": "On oxides and halides in our tests, it missed measured formation enthalpies by 0.07 eV per atom and volumes by 1% on average. Its competing phases and elements may have used one too. Put on one zero, their energies agreed within 0.13 meV per atom in nine of ten, but about one magnetic run in fifty ended in another state."}, "notes": ["A learned potential took the relaxation's first steps, and DFT finished it. No distortion of lower symmetry was looked for, except any that an order of spins or orbitals brings, so the crystal may be unstable against one.", "The hull is built from a list of measured and predicted phases of these elements, in the same method. Most of those were relaxed by a learned potential and then loosely by DFT, which in a few left the potential's cell as it was.", "In our tests the cohesive energies of 22 transition metals missed by 0.4 eV per atom on average, and a compound carries its elements' errors in proportion.", "The states at the Fermi level are averaged over about 0.1 eV.", "Our list of phases has no other structure of this formula, so none was compared.", "Without a U, r²SCAN can turn an insulating oxide or halide with moments into a metal.", "r²SCAN can give a metal moments that are too large, or that the real one lacks, and can choose the wrong order."], "caution": "Some of these results are doubtful; see the notes after them.", "values": {"formation_energy_eV_per_atom": -1.448, "energy_above_hull_meV_per_atom": 96, "cohesive_energy_eV_per_atom": 4.32, "band_gap_eV": 0.0, "states_at_fermi_level_per_eV_per_atom": 0.32, "unenhanced_sommerfeld_coefficient_mJ_per_K2_per_mol_of_atoms": 0.76, "density_g_per_cm3": 5.09, "volume_Å3_per_atom": 13.22, "magnetic_order": "ferromagnetic", "kind_of_order_is_decided_in_this_method": false, "net_moment_μB_per_formula_unit": 1.0, "dimensions_of_bonding": 3, "is_polar": false, "nearest_neighbours_Å": {"As–O": 1.83, "Pd–O": 1.97, "Sr–O": 2.52}, "neighbours": {"Sr": "6 O at 2.52 Å [SrO₆ octahedron, angles 81 to 102°]", "Pd": "6 O at 1.97 Å [PdO₆ octahedron, angles 77 to 96°]", "As": "6 O at 1.83 Å [AsO₆ octahedron, angles 84 to 96°]", "O": "1 As at 1.83 Å, 1 Pd at 1.97 Å (As–O–Pd 100°) and 1 Sr at 2.52 Å"}, "shortest_distances_of_other_pairs_Å": {"Sr–Pd": 3.98}, "lowest_mixture_of_other_formulas": [{"formula": "Sr3(AsO4)2", "space_group": "R-3m", "share_of_atoms": 0.361, "formation_energy_eV_per_atom": -2.519, "structure_is_from": "the Materials Project"}, {"formula": "PdO2", "space_group": "Pnnm", "share_of_atoms": 0.333, "formation_energy_eV_per_atom": -0.449, "structure_is_by_analogy": true}, {"formula": "SrAs2O6", "space_group": "P6_3/mcm", "share_of_atoms": 0.25, "formation_energy_eV_per_atom": -1.934, "structure_is_from": "the Materials Project"}, {"formula": "O2", "space_group": "C2/m", "share_of_atoms": 0.056, "formation_energy_eV_per_atom": -0.028, "structure_is_from": "the Materials Project"}], "energy_above_that_mixture_meV_per_atom": 96}, "structure": {"cell": {"a": 5.03, "c": 5.432}, "sites": [["Sr", "1a", 0, 0, 0], ["Pd", "1d", "1/3", "2/3", 0.5], ["As", "1f", "2/3", "1/3", 0.5], ["O", "6l", 0.3853, 0.0206, 0.6939]], "relaxed_in": "r²SCAN", "before_relaxation": {"source": "a calculated one from the Alexandria database", "space_group": "P312", "cell": {"a": 5.121, "c": 5.455}, "sites": [["Sr", "1a", 0, 0, 0], ["Pd", "1d", "1/3", "2/3", 0.5], ["As", "1f", "2/3", "1/3", 0.5], ["O", "6l", 0.3856, 0.0209, 0.6964]]}}, "notes_on_the_results": {"notes": ["Through its 6 O, Sr shares corners with 6 Pd and 6 As. Through its 6 O, Pd shares edges with 3 As, and corners with 6 Sr. Through its 6 O, As shares edges with 3 Pd, and corners with 6 Sr.", "The formation energy is relative to fcc Sr (ferromagnetic in r²SCAN, unlike the real metal; the moments lower that metal by about 8 meV per Sr atom), fcc Pd (ferromagnetic in r²SCAN, unlike the real metal; the moments lower that metal by about 10 meV per Pd atom), black As (not its usual form) and O₂ molecules.", "The magnetic order is undecided, since the lowest states are too close to rank with confidence.", "The Pd ions lie on a symmetry axis and, by a rough count from the net moment, may have their d level partly filled. Uniform strains that split it led to no clearly lower state, but no run started from a Jahn–Teller distortion that alternates from ion to ion. So r²SCAN could have missed a gap that needs such a distortion, or an order of the orbitals or charges."]}, "run_times": {"relaxation_and_ground_state": ["The learned potential PET-MAD, first guess at the structure, which DFT may not use (9 atoms): 13 s on 4 vCPUs (AMD EPYC).", "r²SCAN single point, 8 runs (9 atoms): from 10 s (81 k-points, spin-polarised) to 28 s (6×6×6 k-mesh, spin-polarised, light settings) on 4 vCPUs (AMD EPYC), summing to 2.4 min.", "r²SCAN single point, 7 runs (spin-polarised): from 11 s (18 atoms, 147 k-points, light settings) to 39 s (36 atoms, 72 k-points, light settings) on 16 vCPUs (AMD EPYC), summing to 2.4 min.", "r²SCAN relaxation, 3 runs (9 atoms, spin-polarised): from 15 s (448 k-points, 5 steps) to 29 s (720 k-points, 2 steps) on 16 vCPUs (AMD EPYC), summing to 67 s.", "r²SCAN single point with band energies, 3 runs (9 atoms, 10×10×10 k-mesh, spin-polarised): from 13 s (bands at 36 k-points) to 27 s (bands at 231 k-points) on 16 vCPUs (AMD EPYC), summing to 56 s.", "Together these used 81 vCPU-minutes."]}}